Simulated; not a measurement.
{"formula": "CaAu3Si2", "space_group": "C2/m", "property": "electric field gradients and quadrupole couplings", "method": {"name": "r²SCAN", "program": "dft", "known_error": "These runs use's own PAW data, which differ from the ground state's."}, "notes": ["The gradients are for atoms at rest. Vzz is the tensor's principal value of largest size. A coupling is the size of eQVzz/h, for the isotope's tabulated quadrupole moment Q (Stone, IAEA, INDC(NDS)-0833, 2021). A site's number counts its element's sites in the structure's order.", "Spin–orbit coupling is left out, which can move the gradients at and beside Au. In our tests it moved some heavy elements' by next to nothing, and Bi's in Bi₂Se₃ by over half."], "caution": "Some of these results are doubtful; see the notes after them.", "values": {"sites": {"Ca": {"Vzz_1e21_V_per_m2": 0.96, "asymmetry": 0.49, "isotope": "43Ca", "quadrupole_coupling_size_MHz": 0.943, "highest_NQR_line_MHz": 0.197}, "Au1": {"Vzz_1e21_V_per_m2": 11.1, "asymmetry": 0.3, "Vzz_axis": "at 77° to its shortest bond (to Si)", "isotope": "197Au", "quadrupole_coupling_size_MHz": 146, "highest_NQR_line_MHz": 74.2}, "Au2": {"Vzz_1e21_V_per_m2": -17.0, "asymmetry": 0.05, "Vzz_axis": "at 24° to its shortest bond (to Si)", "isotope": "197Au", "quadrupole_coupling_size_MHz": 225, "highest_NQR_line_MHz": 112}, "Au3": {"Vzz_1e21_V_per_m2": 26.1, "asymmetry": 0.38, "Vzz_axis": "at 85° to its shortest bond (to Si)", "isotope": "197Au", "quadrupole_coupling_size_MHz": 346, "highest_NQR_line_MHz": 177}, "Si1": {"Vzz_1e21_V_per_m2": -1.56, "asymmetry": 0.28}, "Si2": {"Vzz_1e21_V_per_m2": -1.09, "asymmetry": 0.22}}}, "structure": {"cell": {"a": 15.899, "b": 4.227, "c": 7.575, "beta": 114.35}, "sites": [["Ca", "4i", 0.1546, 0, 0.0743], ["Au", "4i", 0.038, 0, 0.3496], ["Au", "4i", 0.3194, 0, 0.6114], ["Au", "4i", 0.3784, 0, 0.2584], ["Si", "4i", 0.1808, 0, 0.665], ["Si", "4i", 0.4883, 0, 0.8385]], "relaxed_in": "r²SCAN", "starting_structure": "a calculated one from the Alexandria database"}, "ground_state": {"method": "r²SCAN", "program": "dft", "energy_above_hull_meV_per_atom": 52, "magnetic_order": "none"}, "notes_on_the_results": {"notes": ["By Löwdin's projections in the DFT code, Au1's d orbitals hold 9.62 electrons, and dxy + dx²−y² − (dxz + dyz)/2 − dz² is −0.09, with z along the axis of Vzz; Au2's d orbitals hold 9.62 electrons, and dxy + dx²−y² − (dxz + dyz)/2 − dz² is +0.09, with z along the axis of Vzz; Au3's d orbitals hold 9.60 electrons, and dxy + dx²−y² − (dxz + dyz)/2 − dz² is −0.11, with z along the axis of Vzz. These counts move charge from anions to cations, so they compare only between sites with like neighbours, and to about 0.03 electron. A positive imbalance makes Vzz more positive, but uneven p orbitals, which aren't counted, often outweigh it.", "The gradient at Au1, Au2 and Au3 is less sure than the known error says. Those of linear gold(I) were 11 to 38% too small, and those of square-planar gold(III) up to 1.9 mm/s off, most of all where the measured one is near zero.", "At Ca, Si1 and Si2, a coarser mesh of k-points may change the gradient by up to a quarter, or by 0.04 × 10²¹ V/m² where it is small."]}, "run_times": {"this_property": ["r²SCAN single point with electric field gradients (12 atoms, 972 k-points): 38 s on 16 vCPUs (Intel Xeon).", "r²SCAN single point with electric field gradients on a coarser k-mesh as a check (12 atoms, 432 k-points): 88 s on 4 vCPUs (Intel Xeon).", "r²SCAN single point (12 atoms, 432 k-points): 17 s on 16 vCPUs (AMD EPYC).", "Together these used 21 vCPU-minutes."]}}